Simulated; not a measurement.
{"formula": "Ag3Sc3SnSe8", "space_group": "R-3m", "property": "orbital make-up of the electronic states", "method": {"name": "r²SCAN, with Löwdin's projections of the states", "program": "our DFT code", "known_error": "In our tests on 61 crystals, our DFT code and VASP agreed within 0.05 eV on a centre and 1 point on a share nine times in ten, but another choice of orbitals often changes a share by 10 to 60% of itself, and typically moves a centre by 0.1 eV, or by 0.3 for an early metal's d and 0.7 for a metal's p."}, "notes": ["Our DFT code projects the states on free atoms' orbitals, made orthogonal by Löwdin's method, and our own script averages over energy, so counts and shares are approximate.", "A shell's centre is the mean energy of the middle 80% of its filled states, over all its element's atoms, and its marks are the means around their 10% and 90% points. Its count includes its share of the bonds, so a formally empty shell has one too.", "Energies are from the Fermi level, and states are counted down to −12 eV, or −17 for Sc 3d, Sn 5s, Sn 5p and Se 4p. A shell may have gaps between its marks, so its centre is a mean and needn't be a level. Weight in a distant band can pull a mark far out, and the centre too.", "Densities of states are of both spins, and are converged to about 5%, except beside narrow peaks and in dips. Those at the Fermi level are averaged over about 0.1 eV, so beside a steep edge they take in its tail.", "The rest of the states lies in shells that aren't named, such as most elements' outer s, or in no orbital, as between the atoms. Most metals' empty p shells aren't projected on, so their neighbours' counts and shares take in part of that weight.", "The d shell of Sc is wide enough to take in part of the neighbours' states, so its weight in the filled states and at the Fermi level can be too high.", "These states are calculated without spin–orbit coupling, which would split Se 4p and Sn 5p.", "The remaining notes are on the crystal's structure and ground state.", "r²SCAN puts Cu's and Ag's filled d levels too high, so such a compound's gap is typically 0.6 to 1.1 eV too narrow, and can close."], "structure": {"cell": {"a": 7.81, "c": 19.923}, "sites": [["Ag", "9d", 0.5, 0, 0.5], ["Sc", "9e", 0.5, 0, 0], ["Sn", "3a", 0, 0, 0], ["Se", "6c", 0, 0, 0.2582], ["Se", "18h", 0.1678, 0.8322, 0.589]], "relaxed_in": "r²SCAN", "starting_structure": "a calculated one from the Alexandria database"}, "values": {"filled_shells": {"Ag 4d": {"electrons_per_atom": 9.9, "centre_eV": -3.2, "lower_mark_eV": -4.1, "upper_mark_eV": -1.5}, "Sc 3d": {"electrons_per_atom": 1.6, "centre_eV": null, "lower_mark_eV": null, "upper_mark_eV": -0.8}, "Sn 5s": {"electrons_per_atom": 1.3, "centre_eV": -7.87, "lower_mark_eV": -13.6, "upper_mark_eV": -6.1}, "Sn 5p": {"electrons_per_atom": 2.0, "centre_eV": null, "lower_mark_eV": null, "upper_mark_eV": -2.3}, "Se 4p": {"electrons_per_atom": 4.8, "centre_eV": -2.62, "lower_mark_eV": -4.5, "upper_mark_eV": -0.8}}, "states_at_the_fermi_level_per_eV_per_atom": 0.029, "mean_states_per_eV_per_atom_in_ranges_from_the_fermi_level": {"−1.5 to 0 eV": 0.68, "−0.3 to 0 eV": 0.17, "0 to 0.3 eV": 0.027, "0 to 1.5 eV": 0.089}, "shares_at_the_fermi_level_percent": {"Se 4p": 70, "Ag 4d": 14, "Sc 3d": 8, "Sn 5s": 5, "the rest": 3}, "states_at_the_fermi_level_per_eV_per_atom_of_its_element": {"Ag 4d": 0.02, "Sc 3d": 0.012, "Sn 5s": 0.023, "Sn 5p": 0.001, "Se 4p": 0.038}}, "ground_state": {"method": "r²SCAN", "program": "our DFT code", "energy_above_hull_meV_per_atom": 41, "magnetic_order": "none"}, "notes_on_the_results": {"notes": ["Part of Sc 3d lies far down, among the s bands, which pull its lower mark down to −8.8 eV, and can pull its centre too, which comes out at −2.66 eV, so neither is given as a value.", "Part of Sn 5p lies far down, among the s bands, which pull its lower mark down to −12.9 eV, and can pull its centre too, which comes out at −5.71 eV, so neither is given as a value.", "Within 1.5 eV of the Fermi level the density of states, per eV and atom and averaged over about 0.1 eV, is highest (1.10) at −0.80 eV. Unaveraged, it is under 0.002, as in a gap or a very light band, from about +1.29 to +1.54 eV."]}, "run_times": {"this_property": ["Our DFT code, r²SCAN single point with density of states (15 atoms, 6×6×6 k-mesh, 10×10×10 k-mesh for the density of states): 35 s on 16 vCPUs (AMD EPYC)."]}}